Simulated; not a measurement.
{"film": "amorphous In–Ga–Zn oxide (In:Ga:Zn = 3:1:2)", "defect": "one added H", "method": "Plane-wave PAW DFT in VASP 6.6.1, with the potentials In_d, Ga_d_GW, Zn, O and H, at 450 eV, in a periodic amorphous cell of about 72 metal atoms, made self-consistent at the one k-point (¼, ¼, ¼). Each run begins with a rough one in PBEsol, which in a charged cell gives a BRMIX warning, as it starts from neutral atoms. Every run is a single point at a structure that r²SCAN relaxed in our DFT code, in a cell that a learned potential had quenched. A defect's structure is a minimum from a search about one site. It needn't be the lowest there, nor its charge the stable one. The cell has one defect for about 100 O, and a uniform background cancels any charge. Its O are matched to the perfect film's by the least movement, which also names any vacant site, and a distance from the defect is from the nearest of that site and its H. r²SCAN and LAK are meta-GGAs, and HSE06 is a screened hybrid. A quadrupole coupling, as NMR sees it, is C_Q = eQV_zz/h, where V_zz is the largest principal value in size of the electric field gradient at the nucleus, with the atoms at rest and no spin. η is that tensor's asymmetry, from 0 to 1, and near 1 the sign of C_Q means little. Q is 2.85783 for ²H, −25.58 for ¹⁷O, 772 for ¹¹⁵In, 107 for ⁷¹Ga and 122 for ⁶⁷Zn, in mb (Pyykkö, Mol. Phys. 116, 1328, 2018), the last good to 8%. The cores are frozen, so their polarisation is left out. The atoms described are any H, any hydroxyl's O, the nearest metal to any H on metal and, where electrons are trapped, the nearby metal or pair of metals whose spheres gain most s electrons in r²SCAN. Beside an H, those must also match the metals that hold the electrons in our DFT code. If that leaves no O or no metal, the most changed one is added, which is that within 4 Å whose 1s level the defect moves most, up or down. In, Ga and Zn count as bonded to O within 2.65, 2.35 and 2.5 Å, and to H within 2.45, 2.2 and 2.25, and H to O within 1.3.", "film's_making": "The film is modelled by 7 cubic, periodic and stoichiometric cells of 168 atoms, with no surface and no hydrogen of their own. A learned potential cooled each from a melt, at 10 K/ps from 1,900 to 700 K, at no pressure. 1 more of this film's cells was dropped for beginning to crystallise. r²SCAN relaxed the cells to zero pressure, though a cube keeps a shear stress of about 1 GPa, and aged them: it put a vacancy (neutral, and +2) or a proton at each O, or a hydride beside each metal atom, relaxed, undid that and relaxed again, and kept any form that was over 0.04 eV lower with no O–O or metal–metal bond. A wider search can still find lower ones. A sputtered or ALD film isn't made so, and its structure may differ.", "known_errors": "Against PySCF's r²SCAN with all electrons in 11 small molecules, the gradients at In, Ga and Zn were on average 10 to 12% too small with the usual potentials, and 2 to 4% with semicore ones, which free the next s and p shells. With either they were about 4% too small at O, and 3% too large at H. In four cells of amorphous InGaZnO₄, semicore potentials raised In's by 10%, Ga's by 9% and Zn's by 4%. No value here is corrected for that. In five defects' cells with the usual potentials, a cutoff of 600 eV or four k-points moved an element's in r²SCAN by under 1% on average. No larger cell was tried, and no second code has repeated a film.", "lab_check": "Against seven measured couplings of Zn, Ga and O in crystalline oxides and hydroxides, r²SCAN's median miss was 20%, which misses our bar of 15%, LAK's 20% and HSE06's 18%. r²SCAN's were 20 to 26% too small at three Ga, 43% at the one Zn, and up to 17% too large at three O. With semicore potentials, which we tried afterwards, its median miss was 18%. We found none at In or H, or in a film.", "series": "Quadrupole couplings: added H atoms in amorphous In–Ga–Zn oxide (In:Ga:Zn = 3:1:2)", "cell": {"name": "cell 1, site 101", "atoms_with_no_defect": "In36 Ga12 Zn24 O96", "side_Å": 12.97, "film's_density_g/cm³": 6.19}, "charge": "+1", "hydrogen_is": "a hydroxyl", "atoms_within_4_Å_of_the_defect_or_described_below,_by_their_numbers_in_this_cell,_xyz_in_Å": "H 168: 0.00 0.00 0.00; O 101: -0.66 0.71 -0.09; O 106: 0.80 -1.69 0.88; In 19: -2.16 0.20 -1.51; In 11: -1.07 1.58 1.84; Ga 36: 0.93 2.67 -0.57; O 123: 1.64 1.53 -1.81; O 138: -2.02 -1.84 -1.07; In 7: -1.03 -2.73 0.55; O 94: 0.80 2.58 1.27; Ga 45: 1.24 -1.07 2.61; O 97: -0.07 0.17 3.12; O 148: -0.87 -0.21 -3.21; Ga 39: 2.31 -2.72 0.40; O 166: -2.37 -2.05 2.07; O 85: 3.49 -1.40 -0.17; In 20: 3.25 -0.12 -1.92; O 147: 2.90 -0.42 2.41; In 12: 0.77 1.04 -3.64; O 102: -3.94 -0.13 -0.19; O 113: -2.59 2.09 -2.15", "nuclei": [{"nucleus": "²H of atom 168", "is": "a hydroxyl's H", "neighbours_(and_how_many_O_each_metal_has)": "nearest O at 0.973 and 2.07 Å; its O has In at 2.13 Å (5 O), In at 2.16 Å (6 O)", "C_Q_MHz": {"r²SCAN": 0.272, "LAK": 0.271, "HSE06": 0.273}, "η": {"r²SCAN": 0.04, "LAK": 0.04, "HSE06": 0.04}}, {"nucleus": "¹⁷O of atom 101", "is": "a hydroxyl's O", "neighbours_(and_how_many_O_each_metal_has)": "In at 2.13 Å (5 O), In at 2.16 Å (6 O); H at 0.973 Å", "from_the_defect_Å": 0.97, "in_the_perfect_film": "Ga at 1.95 Å (5 O), In at 2.06 Å (5 O), In at 2.10 Å (6 O)", "moved_from_there_Å": 0.48, "in_the_perfect_film_in_r²SCAN": {"C_Q_MHz": 4.84, "η": 0.36}, "C_Q_MHz": {"r²SCAN": -6.27, "LAK": -6.52, "HSE06": -6.27}, "η": {"r²SCAN": 0.53, "LAK": 0.47, "HSE06": 0.58}}, {"nucleus": "⁷¹Ga of atom 36", "is": "the most changed metal within 4 Å", "neighbours": "O at 1.83, 1.84, 1.88 and 1.96 Å; nearest metal Zn at 2.91 Å", "from_the_defect_Å": 2.88, "in_the_perfect_film": "O at 1.87, 1.90, 1.93, 1.95 and 2.11 Å; nearest metal Zn at 3.03 Å", "moved_from_there_Å": 0.25, "in_the_perfect_film_in_r²SCAN": {"C_Q_MHz": -14.8, "η": 0.53}, "C_Q_MHz": {"r²SCAN": -24.1, "LAK": -24.2, "HSE06": -25.0}, "η": {"r²SCAN": 0.94, "LAK": 0.97, "HSE06": 0.94}}], "other_atoms_within_4_Å": {"columns": "the atom (and its neighbours), its distance from the defect in Å, C_Q in MHz in the perfect film in r²SCAN, the same here in r²SCAN, LAK and HSE06, and η here in r²SCAN", "rows": ["O 106 (InGa2) 2.07 5.40 4.35 4.08 4.50 0.20", "In 19 (5 O) 2.65 -240 -321 -318 -341 0.62", "In 11 (6 O) 2.65 147 -95 -95 -100 0.39", "O 123 (In2Ga, was In3Ga) 2.89 -3.02 -4.09 -3.82 -4.29 0.75", "O 138 (In3) 2.94 4.21 4.43 4.15 4.63 0.73", "In 7 (5 O) 2.97 -220 -192 -191 -204 0.83", "O 94 (In2GaZn) 2.98 1.82 -2.64 -2.53 -2.72 0.17", "Ga 45 (4 O) 3.08 -16.9 -19.8 -19.8 -20.6 0.23", "O 97 (In2GaZn) 3.12 1.48 1.53 1.44 1.55 0.56", "O 148 (In3) 3.33 6.13 6.18 5.70 6.49 0.42", "Ga 39 (4 O) 3.59 10.2 10.7 10.7 11.0 0.85", "O 166 (In2Zn2) 3.76 -1.07 -1.20 -1.13 -1.34 0.66", "O 85 (InGa2Zn) 3.76 3.19 -3.16 -2.95 -3.32 0.95", "In 20 (6 O, was 5 O) 3.77 -429 -420 -415 -447 0.29", "O 147 (Ga2Zn) 3.80 -4.96 -5.02 -4.75 -5.24 0.59", "In 12 (5 O) 3.86 -134 -138 -138 -146 0.28", "O 102 (In2Zn2) 3.95 -2.56 -2.84 -2.74 -2.91 0.60", "O 113 (In3) 3.96 4.89 5.23 4.78 5.51 0.36"]}, "run_times": ["r²SCAN ground state, with core levels and field gradients, in VASP, 2 runs (168 to 169 atoms): 529 to 576 s each on 16 vCPUs (AMD EPYC).", "LAK ground state, with core levels and field gradients, in VASP (169 atoms): 899 s on 16 vCPUs (AMD EPYC).", "HSE06 ground state, with core levels and field gradients, in VASP (169 atoms): 3,835 s on 16 vCPUs (AMD EPYC)."]}